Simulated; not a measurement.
{"formula": "Co(BF4)F", "space_group": "C2/c", "property": "altermagnetism and spin splitting", "method": {"name": "r²SCAN+U (U = 2.3 eV on Co)", "program": "dft", "known_error": "Its classing of a given order agreed with a second analysis for all 137 antiferromagnets in our tests, so it is as sure as the calculated order and structure."}, "notes": ["The remaining notes are on the crystal's structure and ground state.", "In our tests on five chlorides and bromides, the gap in r²SCAN with a U was up to 1.5 eV too narrow. We have tested no fluoride, whose gap may be several eV too narrow.", "r²SCAN+U can choose the wrong magnetic order, or give one to a crystal that really has none."], "caution": "Some of these results are doubtful; see the notes after them.", "structure": {"cell": {"a": 6.788, "b": 8.25, "c": 7.151, "beta": 116.93}, "sites": [["Co", "4a", 0, 0, 0], ["B", "4e", 0, 0.3279, 0.25], ["F", "4e", 0, 0.9159, 0.25], ["F", "8f", 0.0903, 0.2302, 0.1478], ["F", "8f", 0.1658, 0.4259, 0.3982]], "relaxed_in": "r²SCAN+U (U = 2.3 eV on Co)", "starting_structure": "a guess, made by putting other elements into another crystal's structure, and relaxing or resizing it with learned potentials"}, "values": {"is_altermagnet": false, "largest_spin_moment_within_a_sphere_μB": 2.58, "best_other_order_less_best_altermagnet_meV_per_magnetic_atom": -0.2}, "ground_state": {"method": "r²SCAN+U", "program": "dft", "energy_above_hull_meV_per_atom": 0, "magnetic_order": "antiferromagnetic"}, "notes_on_the_results": {"notes": ["In the calculated order, spins are opposed in all of the Co–Co pairs at 3.58 Å. The real crystal's pattern can be another.", "It isn't an altermagnet, since a translation takes one spin's atoms to the other's, which makes the two spins' bands the same at every k-point. Of the orders that were searched, the best altermagnet lies within 0.5 meV per Co of it, which is too close to rank. That compares the best order of each sort on the structure and k-points of the search's rougher runs, and so leaves out what each gains by relaxing."]}}